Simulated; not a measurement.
{"formula": "MgAl2S4", "space_group": "I-4", "property": "relaxed structure and formation energy", "method": {"name": "r²SCAN", "program": "dft", "known_error": "On compounds other than oxides and halides in our tests, it missed measured formation enthalpies by 0.06 eV per atom and volumes by 1.6% on average. Its competing phases and elements may have used any of our builds. Put on one zero, their energies agreed within 0.13 meV per atom in nine of ten, but about one magnetic run in fifty ended in another state."}, "notes": ["A learned potential took the relaxation's first steps, and DFT finished it. No distortion of lower symmetry was looked for, except any that an order of spins or orbitals brings, so the crystal may be unstable against one.", "The hull is built from a list of measured and predicted phases of these elements, in the same method. Most of those were relaxed by a learned potential and then loosely by DFT, which in a few left the potential's cell as it was.", "A label such as Al1 counts that element's sites, in the structure's order.", "The formation energy is relative to hcp Mg, fcc Al and orthorhombic S₈.", "The gap in r²SCAN is typically 20 to 30% too narrow, by our tests."], "structure": {"cell": {"a": 5.525, "c": 10.157}, "sites": [["Mg", "2a", 0, 0, 0], ["Al", "2b", 0, 0, 0.5], ["Al", "2c", 0, 0.5, 0.25], ["S", "8g", 0.2275, 0.242, 0.3696]], "relaxed_in": "r²SCAN", "before_relaxation": {"source": "a calculated one from the Open Quantum Materials Database", "space_group": "I-4", "cell": {"a": 5.557, "c": 10.13}, "sites": [["Mg", "2a", 0, 0, 0], ["Al", "2b", 0, 0, 0.5], ["Al", "2c", 0, 0.5, 0.25], ["S", "8g", 0.2297, 0.2403, 0.3683]]}}, "values": {"formation_energy_eV_per_atom": -1.394, "energy_above_hull_meV_per_atom": 7, "cohesive_energy_eV_per_atom": 4.35, "band_gap_eV": 3.84, "gap_is_direct": false, "least_direct_gap_eV": 3.96, "density_g_per_cm3": 2.21, "volume_Å3_per_atom": 22.15, "magnetic_order": "none", "dimensions_of_bonding": 3, "is_polar": false, "nearest_neighbours_Å": {"Al–S": 2.26, "Mg–S": 2.46}, "neighbours": {"Mg": "4 S at 2.46 Å [MgS₄ tetrahedron, angles 107 to 115°]", "Al1": "4 S at 2.26 Å [AlS₄ tetrahedron]", "Al2": "4 S at 2.26 Å [AlS₄ tetrahedron, angles 107 to 115°]", "S": "2 Al at 2.26 Å and 1 Mg at 2.46 Å"}, "shortest_distances_of_other_pairs_Å": {"Mg–Al": 3.75, "Al–Al": 3.75}, "lowest_mixture_of_other_formulas": [{"formula": "Mg2Al2S5", "space_group": "P-3m1", "share_of_atoms": 0.643, "formation_energy_eV_per_atom": -1.44, "structure_is_by_analogy": true}, {"formula": "Al2S3", "space_group": "I4_1/amd", "share_of_atoms": 0.357, "formation_energy_eV_per_atom": -1.244, "structure_is_from": "the Materials Project"}], "energy_above_that_mixture_meV_per_atom": -24}, "measured": ["Measured on MgAl2S4 (Pnma): band gap 4.33 eV (single crystal, 13 K, optical absorption).", "Measured on MgAl2S4 (Pnma): optical gap 4.33 eV (at 13 K, by optical absorption, on a single crystal).", "Measured on MgAl2S4 (Pnma): volume 19.10 Å³/atom (diffraction)."], "notes_on_the_results": {"notes": ["Through its 4 S, Mg shares corners with 8 Al. Through its 4 S, each Al shares corners with 4 Mg and 4 Al (Al–S–Al 112°).", "The crystal lies 7 meV per atom above another structure of this formula, a measured one (COD 1536643) in space group Pnma. That structure has a formation energy of −1.401 eV per atom and 19.2 Å³ per atom, and is listed with 28 atoms in its primitive cell. On its own mesh of k-points, that structure's gap is 3.5 eV in r²SCAN.", "No moments survive from a start with parallel spins.", "The band gap is indirect, from a point near k = (0.55, 0.03, 0) to Γ. The least direct gap lies at Γ. Here k is in the reciprocal axes of the conventional cell."]}, "run_times": {"relaxation_and_ground_state": ["The learned potential PET-MAD, first guess at the structure, which DFT may not use (7 atoms): 13 s on 4 vCPUs (AMD EPYC).", "r²SCAN single point, 2 runs (7 atoms): 8 s (245 k-points) and 10 s (4×4×4 k-mesh, spin-polarised) on 4 vCPUs (AMD EPYC).", "r²SCAN relaxation (7 atoms, 4×4×4 k-mesh, 5 steps): 9 s on 4 vCPUs (AMD EPYC).", "r²SCAN single point with band energies, 3 runs (7 atoms, 4×4×4 k-mesh): from 7 s (bands at 15 k-points) to 10 s (bands at 81 k-points) on 4 vCPUs (AMD EPYC), summing to 26 s.", "Together these used 4.4 vCPU-minutes."]}}